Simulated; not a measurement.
{"formula": "NiSbO2", "space_group": "R-3m", "property": "altermagnetism and spin splitting", "method": {"name": "r²SCAN+U (U = 2.4 eV on Ni)", "program": "dft", "known_error": "Its classing of a given order agreed with a second analysis for all 137 antiferromagnets in our tests, so it is as sure as the calculated order and structure."}, "notes": ["These values belong to the calculated collinear order, which may well not be the real one, and another order would have others.", "The values leave out spin–orbit coupling.", "The remaining notes are on the crystal's structure and ground state.", "r²SCAN+U can choose the wrong magnetic order, or give one to a crystal that really has none."], "caution": "The crystal's structure or ground state is in some doubt; see the notes after the results.", "values": {"is_altermagnet": false, "largest_spin_moment_within_a_sphere_μB": 1.67}, "structure": {"cell": {"a": 3.119, "c": 18.47}, "sites": [["Ni", "3a", 0, 0, 0], ["Sb", "3b", 0, 0, 0.5], ["O", "6c", 0, 0, 0.3894]], "relaxed_in": "r²SCAN+U (U = 2.4 eV on Ni)", "starting_structure": "a calculated one from the Alexandria database"}, "ground_state": {"method": "r²SCAN+U", "program": "dft", "energy_above_hull_meV_per_atom": 285, "magnetic_order": "antiferromagnetic", "kind_of_order_is_decided_in_this_method": false}, "notes_on_the_results": {"notes": ["In the calculated order, spins are opposed in 1/3 of the Ni–Ni pairs at 3.12 Å. The real crystal's pattern can be another.", "It isn't an altermagnet, since a translation takes one spin's atoms to the other's, which makes the two spins' bands the same at every k-point. None of the orders that were searched is one.", "The remaining notes are on the crystal's structure and ground state.", "The lowest calculated mixture of competing phases rests on the fitted energy of Ni, with which that metal's compounds are usually off by 0.1 eV for each of its atoms, and seldom by over 0.3. Alloys and other metal-rich compounds of Ni are left out in r²SCAN+U, and one of them might lower the mixture.", "The magnetic order is undecided, since the lowest states are too close to rank with confidence.", "The crystal comes out as a metal with its U, which suits insulators: a U favours moments, and an order of charges or orbitals that would open a gap can be missed."]}}